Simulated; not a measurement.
{"material": "amorphous ZrSiO₄", "defect": "interstitial B", "method": "These results are calculated by density functional theory, in the hybrid HSE06 unless a key names another functional. The film is modelled by 6 periodic cells, with no surface, which were chosen from 8 for a low energy, a wide gap and few dangling bonds. First the learned potential PET-MAD-S 1.6 quenched them from the melt at about 70 K/ps, with springs to keep hot anions from pairing. r²SCAN then aged each by keeping whichever of over 100 local disturbances lowered it, and r²SCAN+rVV10 relaxed it to zero stress. Plain r²SCAN then relaxed its atoms once more. Each site is a random hollow of a cell. The film only relaxes about the defect, and isn't melted or annealed with it, so an impurity that was there during growth may be bonded otherwise. The search can move the defect by a bond or more, and to another place at each charge. Our plane-wave PAW DFT code relaxed each charge at fixed volume and spin, first in r²SCAN (500 eV) from distorted starts and from the neighbouring charges' structures, and then in HSE06 (450 eV) from the best of those, at Γ. Spin–orbit coupling and zero-point motion are left out. Charged cells have Kumagai and Oba's correction, and vertical levels that of Gake et al., both in our own code, with the film's dielectric constants from perturbation theory in r²SCAN, at Γ in one to three of its cells.", "known_error": "In our tests, mostly on vacancies, H and main-group guests in oxides and nitrides, a site's thermodynamic level in HSE06 moved by 0.05 eV in VASP at the same structures (root mean square), by 0.2 in a cell four times as large, and by 0.2 with 60% more starts, which moved a mean of six sites by 0.1. Most hardly moved, and a few by 1 eV or more. Those starts moved HSE06's vertical levels by 0.4 eV, and formation energies in both HSE06 and r²SCAN by 0.2, apart from two sites in Si₃N₄. Where we compared them, HSE06's gaps of such cells lay from about 1.5 eV under measured ones (SiO₂ and AlN) to about 1 over (Nb₂O₅), so whether a level near an edge is in a real film's gap isn't settled.", "check_against_measurements": "In HSE06, eleven vertical levels in amorphous oxides were 0.9 eV from measured absorption, photoemission and detrapping energies (root mean square), which misses our bar of 0.6, though an absorption also has the attraction that these leave out. The error in a change was 1.2 eV, against 2.1 for predicting none. HSE06's thermodynamic levels in two silicate glasses failed against redox potentials in melts: under 80% of pairs were in order, and changes were worse than predicting none. A melt compensates each charge and these cells don't, and the errors follow the defect's charge, by about 1 eV for each unit.", "definitions": "A level is the Fermi level at which two relaxed charges are equal in energy, whatever barrier lies between them. A vertical level keeps the atoms of its first charge, and has no attraction between electron and hole. Each method's edges are its own highest filled and lowest empty levels of the same cell with nothing added. They can be tail states, and they and the film's own traps can lie on the miscoordinated atoms that a fast quench leaves. U is the level at which a charge gains an electron less that at which it loses one. It is given only at sites where every carrier is on or beside the defect, and the spin on the B changes in both steps with no bond between anions made or broken, so its mean needn't be the difference of the mean levels. A carrier counts as spread if under about half of it lies in a sphere of 15 atoms' volume. So small a cell can't hold a shallow, hydrogen-like state. A state with no unpaired electron is spin-restricted. Each method has its own state of each charge, which is the lowest that it found, except that one with a spread carrier has to be 0.7 eV lower to count, and one with a carrier trapped elsewhere 0.5 eV. Charges that weren't tried can be lower, as the film itself can trap further carriers. A bond is any contact within 0.45 Å of the covalent radii's sum that no third atom bridges at over 80°. Formation energies have the Fermi level at the method's own valence edge, and exchange atoms with α-rhombohedral B. They leave out what the glass itself gained, where undoing the defect shows a gain. If the B held all the change, its formal valence would be the charge. An atom's spin or share is that in its Voronoi cell.", "charges_tried": ["+3", "+2", "+1"], "site": "5 of 6", "place_angstrom": [4.7, 6.74, 7.26], "the_host_cells_atoms_by_number_of_bonds_in_r2scan": {"O": {"2": 34, "3": 36, "4": 2}, "Si": {"4": 16, "5": 2}, "Zr": {"5": 5, "6": 8, "7": 3, "8": 2}}, "structure_before_relaxing_made_from_the_r2scan_host": {"lattice_angstrom": [[11.803, -0.205, 0.02], [-0.202, 11.29, 0.054], [0.018, 0.055, 11.088]], "positions_angstrom": {"O1": [4.84, 5.66, 4.87], "O2": [3.04, 10.7, 7.77], "O3": [6.92, 8.67, 2.44], "O4": [7.75, 3.06, 1.81], "O5": [8.9, 2.7, 4.24], "O6": [6.62, 10.91, 5.34], "O7": [11.42, 4.5, 10.16], "O8": [1.6, 6.0, 0.35], "O9": [10.36, 0.57, 4.8], "O10": [9.71, 6.46, 0.41], "O11": [6.8, 9.79, 11.01], "O12": [1.65, 3.48, 7.23], "O13": [2.8, 0.0, 2.19], "O14": [5.56, 0.78, 7.35], "O15": [2.53, 6.04, 6.78], "O16": [4.6, 2.65, 2.06], "O17": [0.1, 8.46, 0.09], "O18": [9.66, 9.51, 0.78], "O19": [3.45, 1.85, 8.62], "O20": [-0.08, 5.3, 6.83], "O21": [6.94, 4.26, 6.98], "O22": [9.38, 7.53, 2.69], "O23": [0.31, 4.27, 1.89], "O24": [11.56, 6.36, 2.24], "O25": [3.39, 4.48, 8.83], "O26": [10.3, 9.24, 7.21], "O27": [2.0, 6.81, 2.85], "O28": [7.68, 6.57, 7.93], "O29": [9.44, 4.84, 2.73], "O30": [5.14, 10.77, 2.9], "O31": [6.4, 9.01, 8.49], "O32": [1.45, 2.07, 1.13], "O33": [4.17, 3.37, 6.58], "O34": [1.29, 8.64, 7.42], "O35": [7.67, 7.07, 4.68], "O36": [1.55, 6.72, 8.95], "O37": [10.91, 10.2, 9.64], "O38": [3.96, 11.21, 5.28], "O39": [0.97, 7.35, 5.25], "O40": [2.26, 9.11, 3.93], "O41": [5.67, 1.91, 4.82], "O42": [4.54, 7.78, 3.48], "O43": [0.74, 11.01, 5.52], "O44": [7.66, 1.37, 10.82], "O45": [4.85, 11.05, 9.63], "O46": [0.52, 0.98, 3.12], "O47": [11.47, 2.11, 9.38], "O48": [3.8, 9.2, 0.56], "O49": [2.64, 4.49, 2.29], "O50": [7.05, 4.51, 3.92], "O51": [8.62, 11.03, 8.54], "O52": [10.36, 7.45, 4.99], "O53": [7.32, 6.33, 1.58], "O54": [0.27, 10.95, 0.82], "O55": [6.78, 4.69, 9.61], "O56": [3.39, 8.17, 6.28], "O57": [9.96, 2.01, 0.9], "O58": [9.12, 4.36, 8.5], "O59": [11.32, 9.68, 3.53], "O60": [10.05, 2.44, 6.69], "O61": [8.86, 8.61, 9.33], "O62": [8.16, 0.5, 2.21], "O63": [6.96, 7.34, 10.33], "O64": [5.2, 5.21, 2.16], "O65": [3.73, 7.69, 8.8], "O66": [4.67, 6.9, 11.0], "O67": [8.72, 9.48, 4.32], "O68": [11.48, 2.94, 4.62], "O69": [10.67, 6.86, 8.58], "O70": [4.23, 4.42, 11.19], "O71": [2.75, 2.14, 4.15], "O72": [1.81, 4.79, 4.79], "Si73": [9.73, 9.84, 8.59], "Si74": [7.65, 4.94, 8.26], "Si75": [3.2, 3.25, 7.83], "Si76": [4.25, 0.46, 8.34], "Si77": [2.5, 7.51, 7.68], "Si78": [9.95, 6.15, 1.97], "Si79": [5.6, 0.52, 5.74], "Si80": [1.34, 0.57, 1.73], "Si81": [8.29, 3.77, 3.19], "Si82": [4.1, 4.13, 1.69], "Si83": [11.12, 9.65, 0.08], "Si84": [11.67, -0.24, 4.31], "Si85": [10.16, 2.16, 5.12], "Si86": [7.5, 7.87, 8.85], "Si87": [8.97, 7.92, 4.28], "Si88": [8.39, 1.69, 1.14], "Si89": [1.3, 5.62, 1.9], "Si90": [1.41, 4.88, 6.36], "Zr91": [2.38, 10.02, 6.02], "Zr92": [6.99, 11.2, 9.65], "Zr93": [3.08, 6.81, 4.72], "Zr94": [0.36, 8.09, 3.58], "Zr95": [11.3, 7.53, 6.87], "Zr96": [6.24, 6.6, 3.38], "Zr97": [5.0, 8.76, 10.14], "Zr98": [8.11, 8.26, 0.83], "Zr99": [10.86, 3.55, 8.13], "Zr100": [7.22, 10.44, 3.47], "Zr101": [1.23, 3.14, 3.44], "Zr102": [3.76, 9.4, 2.48], "Zr103": [5.73, 3.96, 5.52], "Zr104": [11.62, 2.78, 11.2], "Zr105": [4.21, 1.22, 3.32], "Zr106": [3.13, 5.95, 10.06], "Zr107": [11.59, 6.54, 10.23], "Zr108": [6.14, 5.48, 0.19], "B109": [4.7, 6.74, 7.26]}}, "gap_in_hse06_ev": 5.63, "gap_in_r2scan_ev": 4.43, "levels": [{"charges": "+3/+2", "above_valence_edge_in_hse06_ev": 3.89, "below_conduction_edge_in_hse06_ev": 1.74, "above_valence_edge_in_r2scan_ev": 3.1, "notes_on_hse06": ["Here the spin changes on the atoms beside the B, and hardly on the B itself."]}, {"charges": "+2/+1", "above_valence_edge_in_hse06_ev": 3.62, "below_conduction_edge_in_hse06_ev": 2.0, "above_valence_edge_in_r2scan_ev": 2.71, "notes_on_hse06": ["Here the spin changes on the atoms beside the B, and hardly on the B itself."]}, {"charges": "+3/+1", "above_valence_edge_in_hse06_ev": 3.76, "below_conduction_edge_in_hse06_ev": 1.87, "above_valence_edge_in_r2scan_ev": 2.91}], "vertical_levels": [{"from_charge": "+3", "to_charge": "+2", "above_valence_edge_in_hse06_ev": 5.06, "below_conduction_edge_in_hse06_ev": 0.57}, {"from_charge": "+2", "to_charge": "+3", "above_valence_edge_in_hse06_ev": 2.61, "below_conduction_edge_in_hse06_ev": 3.02}, {"from_charge": "+1", "to_charge": "+2", "above_valence_edge_in_hse06_ev": 0.2, "below_conduction_edge_in_hse06_ev": 5.43}], "states_in_hse06": [{"charge": "+3", "unpaired_electrons": 0, "lowest_of_the_charges_tried_at_fermi_levels": "below 3.76 eV", "formation_energy_in_r2scan_ev": -7.2, "correction_included_in_hse06_ev": 1.28, "bonds_of_the_added_B": "O at 1.31, O at 1.37, O at 1.42 Å", "other_minima": [{"uncorrected_energy_over_this_in_hse06_ev": 0.38, "unpaired_electrons": 0}], "unpaired_electrons_tried_in_either_method": [0], "starts": {"HSE06": 2, "r²SCAN": 11}, "largest_force_ev_per_angstrom": 0.015, "relaxed_positions_of_atoms_that_moved_over_0.15_angstrom": {"O2": [3.13, 10.5, 7.68], "O6": [6.61, 11.22, 5.3], "O7": [11.21, 4.47, 10.05], "O8": [1.53, 6.1, 0.18], "O10": [9.53, 6.48, 0.45], "O15": [2.27, 6.08, 7.74], "O19": [3.23, 1.62, 8.6], "O21": [6.46, 4.42, 7.4], "O23": [0.31, 4.3, 1.69], "O24": [11.48, 6.37, 2.1], "O25": [2.48, 4.0, 9.52], "O33": [4.26, 3.73, 7.45], "O36": [3.39, 7.83, 9.08], "O41": [5.39, 2.12, 4.98], "O47": [11.54, 2.1, 9.21], "O55": [7.36, 4.72, 9.89], "O56": [3.46, 8.03, 6.29], "O58": [9.09, 4.36, 7.93], "O60": [10.27, 2.34, 6.6], "O65": [4.98, 5.48, 8.93], "O66": [4.56, 6.92, 11.11], "O68": [11.53, 2.93, 4.4], "O69": [10.96, 6.86, 8.66], "O71": [2.7, 2.34, 4.04], "O72": [2.26, 5.16, 5.21], "Si74": [7.76, 5.05, 8.38], "Si75": [2.87, 3.13, 8.25], "Si77": [2.64, 7.71, 7.66], "Si79": [5.51, 0.63, 5.77], "Si89": [1.29, 5.64, 1.74], "Si90": [1.53, 5.02, 6.61], "Zr93": [3.07, 6.91, 4.56], "Zr101": [1.14, 2.99, 3.09], "Zr103": [5.79, 4.08, 5.4], "Zr104": [11.63, 2.75, 11.0], "Zr107": [11.31, 6.48, 10.48], "B109": [5.19, 4.56, 8.02]}}, {"charge": "+2", "unpaired_electrons": 1, "carriers": "on or beside the defect", "formation_energy_in_r2scan_ev": -4.09, "correction_included_in_hse06_ev": 0.55, "bonds_of_the_added_B": "O at 1.32, O at 1.38, O at 1.40 Å", "atoms_with_most_spin": [{"atom": "Zr103", "spin": 0.76, "from_the_added_atom_angstrom": 2.7, "bonds": "O at 2.01, O at 2.09, O at 2.12, O at 2.22, O at 2.56 Å"}], "unpaired_electrons_tried_in_either_method": [1], "starts": {"HSE06": 1, "r²SCAN": 23}, "largest_force_ev_per_angstrom": 0.032, "relaxed_positions_of_atoms_that_moved_over_0.15_angstrom": {"O1": [4.95, 5.8, 4.91], "O2": [3.1, 10.5, 7.68], "O7": [11.25, 4.47, 10.03], "O8": [1.53, 6.11, 0.19], "O10": [9.56, 6.46, 0.46], "O15": [2.26, 6.09, 7.76], "O19": [3.21, 1.61, 8.61], "O21": [6.44, 4.31, 7.52], "O23": [0.3, 4.31, 1.67], "O25": [2.44, 3.98, 9.54], "O30": [5.22, 10.95, 2.94], "O33": [4.22, 3.72, 7.47], "O36": [3.37, 7.84, 9.1], "O39": [1.05, 7.52, 5.33], "O41": [5.49, 1.98, 4.93], "O47": [11.53, 2.09, 9.2], "O48": [3.86, 9.34, 0.64], "O55": [7.34, 4.7, 9.97], "O56": [3.46, 8.04, 6.32], "O57": [10.02, 2.0, 0.76], "O58": [9.08, 4.31, 8.03], "O60": [10.27, 2.37, 6.56], "O65": [4.94, 5.49, 8.93], "O66": [4.54, 6.93, 11.11], "O68": [11.51, 2.96, 4.35], "O69": [10.96, 6.86, 8.66], "O71": [2.67, 2.32, 4.05], "O72": [2.29, 5.17, 5.24], "Si74": [7.73, 4.98, 8.44], "Si75": [2.84, 3.12, 8.26], "Si76": [4.17, 0.33, 8.33], "Si77": [2.63, 7.72, 7.68], "Si85": [10.25, 2.16, 4.99], "Si90": [1.53, 5.03, 6.62], "Zr93": [3.16, 6.91, 4.58], "Zr99": [10.9, 3.54, 7.99], "Zr101": [1.14, 2.98, 3.07], "Zr102": [3.91, 9.52, 2.51], "Zr104": [11.65, 2.76, 10.99], "Zr106": [3.19, 5.82, 10.01], "Zr107": [11.32, 6.48, 10.47], "B109": [5.17, 4.52, 8.06]}}, {"charge": "+1", "unpaired_electrons": 0, "carriers": "on or beside the defect", "lowest_of_the_charges_tried_at_fermi_levels": "above 3.76 eV", "formation_energy_in_r2scan_ev": -1.38, "correction_included_in_hse06_ev": 0.13, "bonds_of_the_added_B": "O at 1.33, O at 1.34, Si at 2.06 Å", "unpaired_electrons_tried_in_either_method": [0, 2], "starts": {"HSE06": 1, "r²SCAN": 27}, "largest_force_ev_per_angstrom": 0.04, "relaxed_positions_of_atoms_that_moved_over_0.15_angstrom": {"O6": [6.57, 11.05, 5.37], "O7": [11.24, 4.51, 10.12], "O8": [1.58, 6.15, 0.22], "O12": [1.49, 3.55, 7.5], "O14": [5.38, 0.9, 7.35], "O15": [2.08, 6.12, 7.86], "O19": [3.19, 1.67, 8.77], "O25": [1.95, 3.76, 10.06], "O27": [1.92, 6.67, 2.92], "O31": [6.23, 8.94, 8.53], "O33": [4.35, 3.76, 6.85], "O36": [3.3, 7.84, 9.15], "O39": [1.02, 7.46, 5.36], "O40": [2.38, 9.01, 3.97], "O41": [5.5, 2.0, 4.87], "O49": [2.68, 4.48, 2.09], "O51": [8.48, 10.94, 8.52], "O55": [7.06, 4.64, 9.7], "O56": [3.43, 7.98, 6.38], "O57": [10.13, 2.0, 0.87], "O58": [9.22, 4.54, 8.3], "O62": [8.31, 0.5, 2.25], "O65": [4.69, 5.49, 8.5], "O66": [4.58, 6.77, 10.97], "O68": [11.56, 2.92, 4.49], "O69": [11.08, 6.94, 8.72], "O70": [4.38, 4.29, 11.04], "O71": [2.74, 2.36, 4.04], "O72": [2.25, 5.13, 5.36], "Si75": [2.62, 3.18, 8.71], "Si77": [2.56, 7.71, 7.74], "Si82": [4.16, 4.06, 1.57], "Si88": [8.57, 1.66, 1.14], "Si89": [1.38, 5.62, 1.76], "Si90": [1.44, 5.01, 6.72], "Zr101": [1.14, 2.98, 3.14], "Zr102": [3.9, 9.46, 2.55], "Zr104": [11.76, 2.81, 11.0], "Zr106": [3.21, 5.62, 9.93], "Zr107": [11.39, 6.51, 10.53], "B109": [4.16, 4.36, 8.02]}}]}